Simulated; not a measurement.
{"formula": "CrRuRh2", "space_group": "Pmm2", "property": "Mössbauer parameters", "of": {"nucleus": "99Ru"}, "method": {"name": "r²SCAN", "program": "dft", "known_error": "In our tests its isomer shifts missed 11 measured ones by 0.06 mm/s on average, of a range of 1.9."}, "notes": ["The parameters are for atoms at rest. Velocities are for the γ ray of 89.4 keV. The coupling is eQVzz, for the excited level's tabulated quadrupole moment Q of +231 mb (Stone, IAEA, INDC(NDS)-0833, 2021).", "The hyperfine field rests on the calculated magnetic order, leaves out its orbital and dipolar parts, which can be as large, and isn't given as a value. In our tests on two oxides, with parallel spins, it was 0.9 and 2.9 times the measured one.", "The isomer shift is against Ru metal, from the density at the nucleus by a straight line that is fitted to the measured shifts of 11 sites. Four of those are complex ions, which we calculated in salts of our own choice. We haven't compared this nucleus's calculated couplings with measured ones.", "The gradients are those of the magnetic state, whose order, uneven filling of the orbitals or slight distortion can give a site a gradient or an asymmetry that the structure's symmetry forbids.", "The remaining notes are on the crystal's structure and ground state.", "r²SCAN puts the magnetic metals Cr, Fe and Co too low in energy beside many of their compounds, so one that has been made can seem unstable, most of all where that element is among its competing phases.", "r²SCAN can give a metal moments that are too large, or that the real one lacks, and can choose the wrong order."], "values": {"sites": {"Ru": {"isomer_shift_mm_per_s": 0.0, "quadrupole_coupling_mm_per_s": 0.1, "Vzz_1e21_V_per_m2": 1.31, "asymmetry": 0.44, "Vzz_axis": "along a (towards a neighbouring Ru)", "contact_hyperfine_field_T": null}}}, "structure": {"cell": {"a": 2.696, "b": 4.277, "c": 4.674}, "sites": [["Cr", "1a", 0, 0, 0], ["Ru", "1b", 0, 0.5, 0.3304], ["Rh", "1c", 0.5, 0, 0.4901], ["Rh", "1d", 0.5, 0.5, 0.837]], "relaxed_in": "r²SCAN", "starting_structure": "a calculated one from the Alexandria database"}, "ground_state": {"method": "r²SCAN", "program": "dft", "energy_above_hull_meV_per_atom": 27, "magnetic_order": "antiferromagnetic"}, "notes_on_the_results": {"notes": ["At Ru the calculation gives a contact hyperfine field of zero.", "By Löwdin's projections, Ru's d orbitals hold 7.23 electrons, and dxy + dx²−y² − (dxz + dyz)/2 − dz² is +0.09, with z along the axis of Vzz. These counts move charge from anions to cations, so they compare only between sites with like neighbours, and to about 0.03 electron. A positive imbalance makes Vzz more positive, but uneven p orbitals, which aren't counted, often outweigh it."]}, "run_times": {"this_property": ["r²SCAN single point with electric field gradients, 2 runs (8 atoms, spin-polarised): 55 s (2,000 k-points) and 91 s (16×16×16 k-mesh) on 16 vCPUs (AMD EPYC).", "r²SCAN single point (8 atoms, 2,048 k-points, spin-polarised): 64 s on 16 vCPUs (AMD EPYC).", "Together these used 56 vCPU-minutes."]}}